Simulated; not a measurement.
{"title": "On CaF₂(111), one Ca atom takes 1 I in exchange for the surface's halide", "sort": "ligand exchange", "process": "A model of a step in thermal atomic layer etching. Materials and reagents are varied systematically, so this pair needn't be a known or workable etch.", "surface": "CaF₂(111). The reacting atom is one of the top Ca atoms, chosen for its low coordination. It starts with 7 F as neighbours, of which no F is terminal.", "notation": "Each energy is that of its equation's right side less the left, so it's negative where energy is released. What isn't in square brackets is a gas.", "series": [{"series": "On fluorides and fluorinated surfaces, a metal atom takes 1 I in exchange for the surface's halide", "what_changes": "the surface", "here": "CaF₂(111)"}, {"series": "On the (111) face of a fluorite difluoride, a metal atom takes 1 I in exchange for the surface's halide", "what_changes": "the compound", "here": "CaF₂"}, {"series": "On CaF₂(111), one Ca atom takes 1 of an anionic ligand in exchange for the surface's halide", "what_changes": "the ligand", "here": "I"}, {"series": "On CaF₂(111), one Ca atom takes one I after another", "what_changes": "their number", "here": 1}], "method": {"slab": "The slab was cut from the crystal, at r²SCAN+rVV10's lattice, as a stoichiometric and nonpolar one whose ending the learned potential PET-MAD chose. Both its sides were relaxed in r²SCAN+rVV10 before its lowest atoms were held. For this record DFT relaxed all but the 24 held atoms of the slab's 108 (Ca₃₆F₇₂), in a periodic cell of 13.27 by 13.27 Å at 60° (1.52 nm²) that is 27.5 Å high.", "dft": "Plane-wave PAW DFT in our DFT code, with a cutoff of 570 eV (around which the plane waves fade out), the Γ point alone, Gaussian smearing of 0.02 eV and a dipole correction. Each gas is one molecule in a box, at the same cutoff. Structures were converged on r²SCAN+rVV10's own forces, to 0.03 eV/Å unless a doubt says otherwise, by our optimiser, in which a learned potential only chooses the next point. Each energy is then a single point with a search for lower electronic states, magnetic ones included. The values in HSE06-D3(BJ), rev-vdW-DF2, RPBE and ωB97M-V are such single points on r²SCAN+rVV10's structures, and not those methods' own minima or saddles. RPBE has no dispersion term, so can put a state that dispersion binds, as it does a large adsorbed molecule, far too high.", "search": "Each changed surface was searched with the potential PET-MAD-S 1.6, learned from r²SCAN without spin, with D3(BJ) added, in 144 to 480 relaxations from random starts, short hot dynamics, ligands placed anew and hops of anions. Only forms in which every ligand is whole and bonded to the reacting atom, and no other metal atom has moved by over 1.6 Å, were counted. Those counts include a deeper search, from new starts and with more moves of anions, for the surface without its Ca atom and 2 F. The vacancy was also searched without the limit on moves, which gained 0.1 eV at most. Molecules' shapes and spins were searched with the learned potential OrbMol-v2. DFT relaxed the lowest one or few of each, and its own lowest is given. A lower form may exist.", "crystal": "The bulk crystal is CaF₂ in the space group Fm-3m, relaxed in r²SCAN+rVV10, with a 7×7×7 mesh of k-points."}, "known_errors": ["This sort missed our check against the temperatures at which chlorosilanes and TiCl₄ begin to etch fluoride powders, which tests only an order. Over 17 cases, the energy of an atom's whole removal from one flat face in r²SCAN+rVV10 put 28 of 38 like pairs (74%) in the measured order, where the mark was 75% and chance gives 50%. Those cases rest on seven slabs, and no other ligand or sort of surface was tested.", "A search with twice the effort and another seed led DFT to a form of one of the changed surfaces over 0.1 eV lower in 11 of 46 repeated cases (by up to 1.33 eV). Those repeats were made without any deeper search. On halides, slabs with 1.5 to 2.1 times the atoms changed 12 cases' energies by 0.076 eV on average (2.1% of their mean size), and by at most 0.22. VASP, on the same structures and where it found the same total moments, changed 26 cases' energies by 0.035 eV on average (1.3% of their mean size), and by at most 0.18. A finer k-mesh changed 24 cases' energies by 0.007 eV on average (0.2% of their mean size), and by at most 0.08.", "With two or more ligands on the atom, one search alone can miss a far lower form. ", "Molecules and crystals passed our check of the changes between like cases, against measured or tabulated enthalpies, which include the vibrations that these energies lack. r²SCAN+rVV10's mean errors, with their shares of the enthalpies' mean size, were 0.17 eV (5%) for 19 sublimations of halides, 0.10 eV (9%) for 13 gaseous dimers and adducts, 0.31 eV (33%) for 9 gas reactions that each exchange two to four F for Cl (half of it from InF₃ alone) and 0.33 eV (35%) for 4 reactions that form gaseous acetylacetonates. In the first two groups its values mostly lie above the enthalpies. On r²SCAN+rVV10's structures the four shares were 4, 8, 50 and 52% in HSE06-D3(BJ); 11, 10, 39 and 46% in rev-vdW-DF2; 43, 42, 41 and 53% in RPBE; 4, 5, 35 and 24% in ωB97M-V.", "Energies are electronic ones, extrapolated to no smearing, with no zero-point, thermal or entropy terms and no spin–orbit coupling. They hold for this slab and coverage, and the slab's size wasn't varied for this case.", "These are differences between minima. No barrier was calculated, nor any decomposition of the ligands, and each gas is the one written molecule, though some would condense or form larger ones."], "values": [{"quantity": "energy to take up the last ligand from its acid", "definition": "[the starting surface] + HI → [the surface with 1 I on its Ca atom and 1 F fewer] + HF", "eV": {"r²SCAN+rVV10": -0.2, "HSE06-D3(BJ)": -0.46, "rev-vdW-DF2": -0.05, "RPBE": 0.12, "ωB97M-V": -0.22}, "agreement": "The 4 methods with dispersion agree on the sign, and span 0.41 eV, at least twice the size of r²SCAN+rVV10's value. RPBE, without dispersion, has the opposite sign to r²SCAN+rVV10."}, {"quantity": "energy for the atom to leave with its ligands", "definition": "[the surface with 1 I on its Ca atom and 1 F fewer] → [the surface without its Ca atom and 2 F] + CaFI", "eV": {"r²SCAN+rVV10": 6.38, "HSE06-D3(BJ)": 6.43, "rev-vdW-DF2": 5.75, "RPBE": 4.33, "ωB97M-V": 6.44}, "agreement": "The 4 methods with dispersion agree on the sign, and span 0.69 eV, or 11% of r²SCAN+rVV10's value. RPBE, without dispersion, has the same sign as r²SCAN+rVV10."}, {"quantity": "energy for the atom to leave as its plain halide", "definition": "[the starting surface] → [the surface without its Ca atom and 2 F] + CaF₂", "eV": {"r²SCAN+rVV10": 6.55, "HSE06-D3(BJ)": 6.46, "rev-vdW-DF2": 5.92, "RPBE": 4.75, "ωB97M-V": 6.66}, "agreement": "The 4 methods with dispersion agree on the sign, and span 0.74 eV, or 11% of r²SCAN+rVV10's value. RPBE, without dispersion, has the same sign as r²SCAN+rVV10."}, {"quantity": "energy of the whole removal from this site", "definition": "[the starting surface] + HI → [the surface without its Ca atom and 2 F] + CaFI + HF", "eV": {"r²SCAN+rVV10": 6.17, "HSE06-D3(BJ)": 5.97, "rev-vdW-DF2": 5.7, "RPBE": 4.45, "ωB97M-V": 6.22}, "agreement": "The 4 methods with dispersion agree on the sign, and span 0.52 eV, or 8% of r²SCAN+rVV10's value. RPBE, without dispersion, has the same sign as r²SCAN+rVV10."}, {"quantity": "energy of the whole removal from the bulk crystal", "definition": "[one Ca atom's share of the bulk crystal] + HI → CaFI + HF", "eV": {"r²SCAN+rVV10": 4.24, "HSE06-D3(BJ)": 4.08, "rev-vdW-DF2": 3.9, "RPBE": 2.9, "ωB97M-V": 4.16}, "agreement": "The 4 methods with dispersion agree on the sign, and span 0.34 eV, or 8% of r²SCAN+rVV10's value. RPBE, without dispersion, has the same sign as r²SCAN+rVV10."}, {"quantity": "energy to take up the last ligand from another reagent", "definition": "[the starting surface] + SiI₄ → [the surface with 1 I on its Ca atom and 1 F fewer] + SiFI₃", "eV": {"r²SCAN+rVV10": -0.77, "HSE06-D3(BJ)": -0.84, "rev-vdW-DF2": -0.55, "RPBE": -0.36, "ωB97M-V": -0.8}, "agreement": "The 4 methods with dispersion agree on the sign, and span 0.29 eV, or 38% of r²SCAN+rVV10's value. RPBE, without dispersion, has the same sign as r²SCAN+rVV10."}, {"quantity": "energy of the whole removal from this site by that reagent", "definition": "[the starting surface] + SiI₄ → [the surface without its Ca atom and 2 F] + CaFI + SiFI₃", "eV": {"r²SCAN+rVV10": 5.6, "HSE06-D3(BJ)": 5.6, "rev-vdW-DF2": 5.2, "RPBE": 3.97, "ωB97M-V": 5.65}, "agreement": "The 4 methods with dispersion agree on the sign, and span 0.45 eV, or 8% of r²SCAN+rVV10's value. RPBE, without dispersion, has the same sign as r²SCAN+rVV10."}], "states": {"about": "All of these are r²SCAN+rVV10's, unless a key names another method. An atom's number is its place in the cell, and a bonded neighbour is any atom within about 1.3 times the sum of the covalent radii. A slab's gap and edges are those of the whole thin slab at its k-points, surface states and underside included, so they aren't the material's own. Where a molecule has no bound empty level, its LUMO is a state of its box. The dipole is the whole cell's, and is positive where its positive end is on top. Numbers differ from state to state. Positions are those of the reacting atom, its ligands and their bonded neighbours, or of the atoms around a vacancy, with the vacuum along +z.", "each": [{"state": "the starting surface", "formula": "Ca₃₆F₇₂", "bonded_neighbours_Å": {"Ca16": "F64 2.33, F96 2.35, F65 2.35, F86 2.35, F84 2.35, F67 2.35, F87 2.35"}, "bonds_that_tie_it_to_the_surface_Å": {"Ca16": [2.33, 2.35, 2.35, 2.35, 2.35, 2.35, 2.35]}, "bader_charges_e": {"Ca16": 1.7}, "gap_eV": {"r²SCAN+rVV10": 7.54, "HSE06-D3(BJ)": 8.63}, "band_edges_from_the_vacuum_eV": {"r²SCAN+rVV10": {"highest_filled": -8.5, "lowest_empty": -0.96}, "HSE06-D3(BJ)": {"highest_filled": -9.56, "lowest_empty": -0.93}}, "dipole_e_Å": 0.03, "positions_Å": "Ca16 9.95 9.58 13.05; F64 9.95 9.58 10.71; F65 7.74 9.58 12.25; F67 11.06 7.66 12.26; F84 11.06 11.49 12.26; F86 8.85 7.66 13.84; F87 12.16 9.58 13.84; F96 8.85 11.49 13.85"}, {"state": "the surface with 1 I on its Ca atom and 1 F fewer", "formula": "Ca₃₆IF₇₁", "bonded_neighbours_Å": {"Ca16": "F67 2.29, F86 2.30, F87 2.31, F64 2.34, F65 2.35, F84 2.35, I108 3.20"}, "bonds_that_tie_it_to_the_surface_Å": {"Ca16": [2.29, 2.3, 2.31, 2.34, 2.35, 2.35]}, "ligands'_bonds_to_metal_atoms_Å": ["I: I108–Ca16 3.20, I108–Ca33 3.20, I108–Ca36 3.20"], "rise_from_its_starting_place_Å": 0.01, "bader_charges_e": {"Ca16": 1.67, "I108": -0.78}, "gap_eV": {"r²SCAN+rVV10": 5.43, "HSE06-D3(BJ)": 5.86}, "band_edges_from_the_vacuum_eV": {"r²SCAN+rVV10": {"highest_filled": -6.79, "lowest_empty": -1.37}, "HSE06-D3(BJ)": {"highest_filled": -7.21, "lowest_empty": -1.35}}, "dipole_e_Å": -0.36, "positions_Å": "Ca16 10.02 9.46 13.06; Ca33 10.02 13.52 13.06; Ca36 6.50 11.49 13.06; F64 9.97 9.54 10.72; F65 7.80 9.67 12.32; F67 11.09 7.61 12.24; F84 10.94 11.49 12.32; F86 8.86 7.61 13.80; F87 12.20 9.54 13.80; I108 8.84 11.49 15.24"}, {"state": "HI", "formula": "HI", "bonded_neighbours_Å": {"H1": "I2 1.61"}, "bader_charges_e": {"H1": -0.06, "I2": 0.06}}, {"state": "HF", "formula": "HF", "bonded_neighbours_Å": {"H1": "F2 0.92"}, "bader_charges_e": {"H1": 0.72, "F2": -0.72}}, {"state": "the surface without its Ca atom and 2 F", "formula": "Ca₃₅F₇₀", "other_starts_relaxed_by_dft_lie_higher_by_eV": [0.26, 0.45], "bonded_neighbours_Å": {"F64": "Ca30 2.25, Ca35 2.25, Ca14 2.38", "F63": "Ca14 2.24, Ca31 2.25, Ca15 2.25", "F66": "Ca21 2.21, Ca23 2.29, Ca15 2.33", "F83": "Ca32 2.21, Ca33 2.29, Ca31 2.33", "F93": "Ca33 2.21, Ca23 2.21", "Ca23": "F93 2.21, F66 2.29, F84 2.37, F37 2.38, F44 2.39, F48 2.43, F86 2.49", "Ca33": "F93 2.21, F83 2.29, F85 2.37, F72 2.38, F44 2.39, F70 2.43, F92 2.49", "Ca35": "F71 2.22, F64 2.25, F74 2.26, F87 2.30, F78 2.31, F90 2.33"}, "gap_eV": {"r²SCAN+rVV10": 6.36, "HSE06-D3(BJ)": 7.39}, "dipole_e_Å": 0.2, "positions_Å": "Ca23 -0.04 7.70 13.10; Ca33 -0.04 11.45 13.10; Ca35 6.43 11.42 12.96; F63 9.95 9.58 10.56; F64 7.56 9.57 12.35; F66 -2.18 7.48 12.32; F83 -2.18 11.68 12.31; F93 -0.58 9.58 14.14"}, {"state": "CaFI", "formula": "CaIF", "bonded_neighbours_Å": {"Ca1": "F2 1.96, I3 2.87"}, "bader_charges_e": {"Ca1": 1.63, "F2": -0.8, "I3": -0.82}, "homo_lumo_gap_eV": {"r²SCAN+rVV10": 4.13, "HSE06-D3(BJ)": 4.31}, "positions_Å": "Ca1 7.79 8.10 7.98; F2 6.88 6.41 7.62; I3 9.17 10.59 8.35"}, {"state": "CaF₂", "formula": "CaF₂", "bonded_neighbours_Å": {"Ca1": "F3 1.98, F2 1.98"}, "bader_charges_e": {"Ca1": 1.65, "F3": -0.82}}, {"state": "SiI₄", "formula": "SiI₄", "bonded_neighbours_Å": {"Si1": "I5 2.44, I3 2.44, I2 2.44, I4 2.44"}, "bader_charges_e": {"Si1": 2.04, "I5": -0.51}}, {"state": "SiFI₃", "formula": "SiI₃F", "bonded_neighbours_Å": {"Si1": "F2 1.58, I5 2.42, I3 2.42, I4 2.42"}, "bader_charges_e": {"Si1": 2.5, "F2": -0.87, "I5": -0.54}}]}, "run_times": ["r²SCAN+rVV10 relaxation in our DFT code, with the learned potential PET-MAD choosing the steps, 8 runs (105 to 108 atoms): 29 to 72 s each on 16 vCPUs (AMD EPYC, Intel Xeon).", "r²SCAN+rVV10 single point in our DFT code, with a search for lower electronic states, 8 runs (105 to 108 atoms): 48 to 118 s each on 16 vCPUs (AMD EPYC, Intel Xeon).", "search for low forms with the learned potential PET-MAD and D3(BJ), 5 runs (105 to 108 atoms): 1,012 to 3,940 s each on 16 vCPUs (AMD EPYC, Intel Xeon).", "search for low forms with the learned potential PET-MAD and D3(BJ) (108 atoms): 2,636 s on 32 vCPUs (AMD EPYC).", "rev-vdW-DF2 single point in our DFT code, with a search for lower electronic states, 4 runs (105 to 108 atoms): 33 to 100 s each on 16 vCPUs (AMD EPYC, Intel Xeon).", "RPBE single point in our DFT code, with a search for lower electronic states, 4 runs (105 to 108 atoms): 28 to 34 s each on 16 vCPUs (AMD EPYC).", "HSE06-D3(BJ) single point in our DFT code, with a search for lower electronic states, 2 runs (108 atoms): 13 to 15 s each on one H100.", "ωB97M-V single point in our DFT code, with a search for lower electronic states, 3 runs (105 to 108 atoms): 31 to 35 s each on one H200.", "ωB97M-V single point in our DFT code, with a search for lower electronic states (108 atoms): 44 s on one H100.", "search for a molecule's low forms with the learned potential OrbMol-v2, 6 runs (2 to 5 atoms): 8 to 16 s each on 8 vCPUs (AMD EPYC, Intel Xeon).", "r²SCAN+rVV10 relaxation of a molecule in our DFT code, with the learned potential OrbMol-v2 choosing the steps, 6 runs (2 to 5 atoms): 12 to 58 s each on 16 vCPUs (AMD EPYC, Intel Xeon).", "r²SCAN+rVV10 single point of a molecule in our DFT code, with a search for lower electronic states, 6 runs (2 to 5 atoms): 32 to 56 s each on 8 vCPUs (AMD EPYC).", "rev-vdW-DF2 single point of a molecule in our DFT code, with a search for lower electronic states, 6 runs (2 to 5 atoms): 18 to 56 s each on 8 vCPUs (AMD EPYC, Intel Xeon).", "RPBE single point of a molecule in our DFT code, with a search for lower electronic states, 6 runs (2 to 5 atoms): 9 to 17 s each on 8 vCPUs (AMD EPYC).", "HSE06-D3(BJ) single point of a molecule in our DFT code, with a search for lower electronic states, 4 runs (2 to 3 atoms): 19 to 71 s each on 8 vCPUs (AMD EPYC, Intel Xeon).", "ωB97M-V single point of a molecule in our DFT code, with a search for lower electronic states, 4 runs (2 to 3 atoms): 57 to 91 s each on 8 vCPUs (AMD EPYC).", "HSE06-D3(BJ) single point in our DFT code, with a search for lower electronic states, 2 runs (105 atoms): 15 to 19 s each on one H200.", "HSE06-D3(BJ) single point of a molecule in our DFT code, with a search for lower electronic states, 2 runs (5 atoms): 11 to 17 s each on one H200.", "ωB97M-V single point of a molecule in our DFT code, with a search for lower electronic states, 2 runs (5 atoms): 18 to 20 s each on one H200.", "r²SCAN+rVV10 single point of the bulk crystal in our DFT code, with a search for lower electronic states (3 atoms): 4 s on 16 vCPUs (AMD EPYC).", "rev-vdW-DF2 single point of the bulk crystal in our DFT code, with a search for lower electronic states (3 atoms): 3 s on 16 vCPUs (AMD EPYC).", "RPBE single point of the bulk crystal in our DFT code, with a search for lower electronic states (3 atoms): 4 s on 16 vCPUs (AMD EPYC).", "HSE06-D3(BJ) single point of the bulk crystal in our DFT code, with a search for lower electronic states (3 atoms): 34 s on 16 vCPUs (AMD EPYC).", "ωB97M-V single point of the bulk crystal in our DFT code, with a search for lower electronic states (3 atoms): 17 s on one H200."]}